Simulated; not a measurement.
{"formula": "Ge(SeO3)2", "space_group": "P2_1/c", "property": "point defect", "of": {"defect": "Al on Ge's site"}, "method": {"name": "DD-RSH-CAM supercell at one k-point, with the atoms held where r²SCAN left them after a search in PBEsol, and corrected for its size", "program": "VASP 6.6.1, with our DFT code for the band gap and the permittivities, and pydefect 0.10.1 for the correction", "known_error": "Four deep acceptors' levels were 0.4 to 1.2 eV deeper than measured."}, "notes": ["Charges from +3 to −1 were calculated, in a supercell of 72 atoms whose images lie 10.1 Å apart. There, at one mean-value k-point, away from Γ, VASP relaxed 17 defect structures with PBEsol, and then, with r²SCAN, the best at each charge that the defect held. A relaxation stops, often at its first step in the second functional, once it is predicted to gain under 4 meV more in the first or 8 meV in the second, and that gain is counted. One that runs out of steps may have up to 50 meV left. The size correction (after Kumagai and Oba) uses a static permittivity of 6.4 to 8.9 by axis.", "VASP then ran DD-RSH-CAM on four of the defect's structures and on the perfect cell, with the atoms held. Those are the states that were stable in r²SCAN or might become so, and the hybrid hasn't tested any other charge. The valence-band top is the perfect cell's highest level, moved by r²SCAN's step from its k-point to the true top, and the gap of 7.8 eV is DD-RSH-CAM's by our DFT code. DD-RSH-CAM's share of exact exchange falls from 100% at short range to 30% at long range, which is the inverse of the crystal's electronic permittivity, and is half way between at 0.4 Å.", "Only the nearest neighbours are listed, so longer bonds may be left out.", "In our tests on nine oxides of Zn, Cd or main-group metals, DD-RSH-CAM's gap was always wider than the measured one, by 0.7 eV on average. So this gap may be too wide, and levels may lie nearer one edge or both than is given.", "The remaining notes are on the crystal's structure and ground state.", "The gap in r²SCAN is typically 20 to 30% too narrow, by our tests."], "caution": "Some of these results are doubtful; see the notes after them.", "values": {"host_band_gap_eV": 7.81, "stable_charges": null, "transition_levels": [{"charges": "+2/0", "above_valence_band_eV": null, "below_conduction_band_eV": null}, {"charges": "0/-1", "above_valence_band_eV": 1.99, "below_conduction_band_eV": 5.82}]}, "structure": {"cell": {"a": 5.067, "b": 6.879, "c": 8.83, "beta": 124.1}, "sites": [["Ge", "2a", 0, 0, 0], ["Se", "4e", 0.3106, 0.1727, 0.7964], ["O", "4e", 0.1951, 0.0891, 0.242], ["O", "4e", 0.2882, 0.7128, 0.5872], ["O", "4e", 0.2839, 0.1604, 0.9828]], "relaxed_in": "r²SCAN", "starting_structure": "a calculated one from the Materials Project"}, "ground_state": {"method": "r²SCAN", "program": "our DFT code", "energy_above_hull_meV_per_atom": 0, "magnetic_order": "none"}, "notes_on_the_results": {"notes": ["As the Fermi level rises through the gap, the defect's charge seems to go from +2 to 0, then −1. (+2/0) isn't settled: at a charge of +1, a further electron may well be held like the one before it, but this method can't show by how much. Whatever that state's energy, the charges +2 and 0 cross 1.49 eV above the valence-band top and 6.32 eV below the conduction-band bottom. The charge of 0 may not be stable at all, since the state at a charge of +1 may lie lower. (0/−1) lies 1.99 eV above the valence-band top and 5.82 eV below the conduction-band bottom.", "Counting from the valence-band top, the study from r²SCAN's energies, in HSE06's gap of 5.8 eV, has (+2/0) unsettled at 0.24 eV; (0/−1) at 1.46 eV. That puts (0/−1) 4.37 eV below HSE06's conduction-band bottom. That study's energy at a charge of 0 isn't plain r²SCAN's, whose self-interaction tends to spread a carrier. The trapped hole's energy is taken from its orbital, as calculated in the same structure without that carrier.", "At a charge of −1, it has 6 O at 1.87 to 1.90 Å, where Ge had 6 O at 1.89 Å. At a charge of 0, with one unpaired electron and 80% of the atoms' spin on one O, it has 6 O at 1.84 to 2.00 Å, where Ge had 6 O at 1.89 Å. At a charge of +2, with one unpaired electron and 95% of the atoms' spin on two O, it has 6 O at 1.80 to 2.03 Å, where Ge had 6 O at 1.89 Å, and lies 0.3 Å off the site, and 2 Se atoms have moved 0.7 to 0.9 Å away from the defect's site, and two O have formed a bond of 1.36 Å.", "At a charge of +2, DD-RSH-CAM leaves a force of 3.6 eV/Å, net of any in the perfect cell, on an atom, so that state might gain up to some tenths of an eV by relaxing. With self-interaction taken out, the study in r²SCAN traps a hole 1.46 eV from the valence-band top, at a charge of 0. Methods can differ by half an eV or more on such a carrier, even on one structure."]}, "run_times": {"this_property": ["Our DFT code, r²SCAN DFPT permittivity and Born charges with their ground state (18 atoms, 40 k-points, further k-points of its own for the field's response): 12 s on 16 vCPUs (AMD EPYC).", "Our DFT code, RPA@r²SCAN dielectric matrix at one q-point with its ground state (18 atoms, 2 k-points, 1,063 empty bands, 150 eV screening cutoff): 24 s on 16 vCPUs (AMD EPYC).", "Our DFT code, DD-RSH-CAM single point (18 atoms, 24 k-points): 55 s on 16 vCPUs (Intel Xeon).", "Our DFT code, DD-RSH-CAM's screened stand-in single point with band energies (18 atoms, 24 k-points, bands at 5 k-points): 84 s on 16 vCPUs (AMD EPYC).", "Our DFT code, r²SCAN single point (18 atoms, 40 k-points): 8 s on 4 vCPUs (AMD EPYC).", "Our DFT code, HSE06 single point with band energies (18 atoms, 24 k-points, bands at 5 k-points): 74 s on 16 vCPUs (AMD EPYC).", "Our DFT code, r²SCAN single point with band energies (18 atoms, 72 k-points, bands at 4 k-points): 12 s on 4 vCPUs (AMD EPYC).", "Our DFT code, r²SCAN DFPT Γ-point phonons, permittivity and Born charges with their ground state (18 atoms, 40 k-points, further k-points of its own for the field's response): 30 s on 16 vCPUs (AMD EPYC).", "pydefect, finite-size charge corrections, 29 runs: 2 to 4 s each on 4 vCPUs, summing to 85 s.", "Its runs, timed or not, include those on the perfect crystal, and the semilocal search for the defect's structures."]}}